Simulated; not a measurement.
{"formula": "Ag3P11", "space_group": "Cm", "property": "point defect", "of": {"defect": "N on P's site", "site": ["P", "2a", 0.8104, 0, 0.0399]}, "method": {"name": "HSE06 supercell at one k-point, with the atoms held where r²SCAN left them after a search in PBEsol, and corrected for its size", "program": "VASP 6.6.1, with our DFT code for the band gap and the permittivities, and pydefect 0.10.1 for the correction"}, "notes": ["An electron that might trap itself beside it wasn't sought. Only the nearest neighbours are listed, so longer bonds may be left out."], "caution": "Some of these results are doubtful; see the notes after them.", "values": {"host_band_gap_eV": 1.45, "stable_charges": [0, -2], "transition_levels": [{"charges": "0/-2", "above_valence_band_eV": 1.44, "below_conduction_band_eV": 0.0}]}, "structure": {"cell": {"a": 13.049, "b": 7.587, "c": 6.637, "beta": 118.92}, "sites": [["Ag", "2a", 0, 0, 0], ["Ag", "2a", 0.2921, 0, 0.0269], ["Ag", "2a", 0.589, 0, 0.7982], ["P", "2a", 0.0832, 0, 0.7245], ["P", "2a", 0.4917, 0, 0.0485], ["P", "2a", 0.8104, 0, 0.0399], ["P", "4b", 0.0209, 0.2443, 0.5272], ["P", "4b", 0.0802, 0.2713, 0.2622], ["P", "4b", 0.2627, 0.3507, 0.498], ["P", "4b", 0.3333, 0.2775, 0.2676]], "relaxed_in": "r²SCAN", "starting_structure": "a measured one from the Crystallography Open Database"}, "ground_state": {"method": "r²SCAN", "program": "our DFT code", "energy_above_hull_meV_per_atom": 0, "magnetic_order": "none"}, "notes_on_the_results": {"notes": ["Charges from +2 to −2 were calculated, in a supercell of 56 atoms whose images lie 10.1 Å apart. There, at one mean-value k-point, away from Γ, VASP relaxed 20 defect structures with PBEsol, and then, with r²SCAN, the best at each charge that the defect held. A relaxation stops, often at its first step in the second functional, once it is predicted to gain under 4 meV more in the first or 8 meV in the second, and that gain is counted. One that runs out of steps may have up to 50 meV left. The size correction (after Kumagai and Oba) uses a static permittivity of 10.5 to 11.4 by axis. Of three sites it is on the one that is lowest at a charge of 0, by 0.24 and 0.47 eV in PBEsol. Its other charges were started only there, and on another site its levels may differ. Of the seven sites that P has, only three were calculated.", "VASP then ran HSE06 on three of the defect's structures and on the perfect cell, with the atoms held. Those are the states that were stable in r²SCAN or might become so, and the hybrid hasn't tested any other charge. The valence-band top is the perfect cell's highest level, moved by r²SCAN's step from its k-point to the true top, and the gap of 1.4 eV is HSE06's by our DFT code.", "As the Fermi level rises through the gap, the defect's charge goes from 0 to −2. (0/−2) lies 1.44 eV above the valence-band top and 0.00 eV below the conduction-band bottom. It takes more than one electron at once (negative U), and there the charge −1 lies 0.26 eV higher. No positive state was found to be stable in the gap.", "Counting from the valence-band top, the study from r²SCAN's energies, in the same gap, has (0/−2) at 1.39 eV.", "At a charge of 0, it has 2 P at 1.66 Å and 1 Ag at 2.52 Å, where P had 2 P at 2.19 Å and 2 Ag at 2.54 to 2.61 Å (of which 1 Ag is now 3.64 Å away), and lies 0.5 Å off the site, and one Ag atom has moved 0.8 Å away from the defect's site. At a charge of −2, it has 2 P at 1.65 Å, where P had 2 P at 2.19 Å and 2 Ag at 2.54 to 2.61 Å (of which 2 Ag are now 2.75 to 3.67 Å away), and lies 0.5 Å off the site, and one P atom has moved 1.1 Å towards the defect's site.", "That near the conduction-band bottom, and at so high a charge, (0/−2) may not lie in the gap at all, given the error of the correction for the cell's size.", "The remaining notes are on the crystal's structure and ground state.", "At its size, the gap in r²SCAN is typically 20 to 40% too narrow, by our tests, and can be under half the real one."], "on_the_method": {"known_error": "This sort of defect wasn't checked systematically, but donors' levels deeper than 0.1 eV were 0.3 eV from measured ones on average, and anion vacancies' 0.5 eV."}}, "run_times": {"this_property": ["Our DFT code, r²SCAN single point (14 atoms, 30 k-points): 5 s on 4 vCPUs (AMD EPYC).", "Our DFT code, HSE06 single point with band energies (14 atoms, 48 k-points, bands at 2 k-points): 5.2 min on 16 vCPUs (Intel Xeon).", "Our DFT code, r²SCAN single point with band energies (14 atoms, 75 k-points, bands at 4 k-points): 10 s on 4 vCPUs (AMD EPYC).", "Our DFT code, r²SCAN DFPT Γ-point phonons, permittivity and Born charges with their ground state (14 atoms, 75 k-points, further k-points of its own for the field's response): 99 s on 16 vCPUs (AMD EPYC).", "pydefect, finite-size charge corrections, 19 runs: 2 to 3 s each on 4 vCPUs (AMD EPYC), summing to 42 s.", "Its runs, timed or not, include those on the perfect crystal, and the semilocal search for the defect's structures."]}}